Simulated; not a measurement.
{"formula": "Ca2Zr3O8", "space_group": "C2/m", "property": "lattice thermal conductivity", "of": {"temperature_K": 600}, "method": {"name": "the phonons' Boltzmann equation with three-phonon, four-phonon and isotope scattering, and wave-like tunnelling between branches, on forces from r²SCAN", "program": "The DFT code, phono3py 4.13 and FourPhonon 1.3, with our own scripts for the force constants", "known_error": "In our test of r²SCAN near 300 K on 7 crystals with such strongly damped phonons, it was typically a factor of 1.4 from the measured value, and mostly too low."}, "notes": ["The crystal is taken as perfectly ordered, and any mixing of its elements on one kind of site, as in a solid solution, would usually lower the conductivity, and greatly if their masses differ widely.", "The conductivity is a mean over directions, for the perfect lattice as it is at 0 K, whether or not that survives to this temperature.", "The force constants were fitted to the forces in 108 randomly displaced supercells, with Born charges found by perturbation theory with r²SCAN.", "The strongest bonds set the cubic forces' share, which says little of a loosely held atom.", "The carriers' medians are weighted by the heat that each mode carries, and that of the free path needn't be the product of the other two. These medians follow whichever modes still carry the heat, so more scattering can raise them.", "Branches are counted from the lowest at each wavevector.", "The phonons' mesh has 630 wavevectors, and a listed mode's share of the heat is that of all its equivalent wavevectors together. The modes nearest Γ also stand for the longer waves that the mesh misses, so their shares, and those of the lowest frequencies, depend on the mesh.", "Tunnelling between branches is in the conductivity, and is left out of the shares of the heat and of the medians.", "The grains' walls are taken to scatter every phonon. The values by axis within one grain have the bulk crystal's tunnelling.", "An element's sites are numbered in the order in which the structure lists them.", "Wavevectors q are in the reciprocal axes of the conventional cell.", "The remaining notes are on the crystal's structure and ground state.", "The gap in r²SCAN is typically 20 to 30% too narrow, by our tests."], "caution": "Some of these results are doubtful; see the notes after them.", "values": {"conductivity_W_per_m_K": 3.2, "conductivity_by_axis_W_per_m_K": {"a": 2.5, "b": 3.5, "c": 3.8}, "principal_conductivities_W_per_m_K": [2.4, 3.5, 3.8], "isotopically_pure_conductivity_W_per_m_K": 3.2, "conductivity_in_100_nm_grains_W_per_m_K": 2.6, "conductivity_by_axis_within_one_100_nm_grain_W_per_m_K": {"a": 1.9, "b": 2.9, "c": 3.0}, "frequency_below_which_heat_is_carried_in_100_nm_grains_cm-1": {"50%": 76, "90%": 263}, "percent_of_heat_by_the_lowest_three_branches_in_100_nm_grains": 70, "lattice_thermal_diffusivity_mm2_per_s": 1.2, "isochoric_heat_capacity_MJ_per_m3_K": 2.71, "heat_carriers": {"median_free_path_nm": 19, "median_speed_km_per_s": 3.4, "median_lifetime_ps": 5.2, "percent_of_heat_capacity_that_carries_half_the_heat": 0.59}, "frequency_below_which_heat_is_carried_cm-1": {"50%": 69, "90%": 210}, "percent_of_heat_by_frequency_cm-1": {"0 to 50": 28, "50 to 100": 44, "100 to 150": 12, "150 to 200": 6, "200 to 250": 3, "250 to 300": 2, "300 to 350": 1, "over 350": 5}, "percent_of_heat_by_branch": {"1": 19, "2": 31, "3": 27, "4": 2, "5": 3, "6": 3, "7 to 39": 14}, "modes_that_carry_the_most_heat": [{"branch": 3, "at": "q = (0, 1/7, 0)", "equivalent_wavevectors": 2, "frequency_cm-1": 56, "speed_km_per_s": 7.4, "lifetime_ps": 12, "percent_of_heat": 3.6}, {"branch": 3, "at": "q = (1/5, 0, 0)", "equivalent_wavevectors": 2, "frequency_cm-1": 39, "speed_km_per_s": 6.0, "lifetime_ps": 23, "percent_of_heat": 3.4}, {"branch": 3, "at": "q = (0, 0, 1/9)", "equivalent_wavevectors": 2, "frequency_cm-1": 52, "speed_km_per_s": 7.1, "lifetime_ps": 14, "percent_of_heat": 3.4}, {"branch": 3, "at": "q = (1/5, 1/7, −1/9)", "equivalent_wavevectors": 4, "frequency_cm-1": 73, "speed_km_per_s": 6.7, "lifetime_ps": 7.6, "percent_of_heat": 2.9}, {"branch": 1, "at": "q = (1/5, 0, −1/9)", "equivalent_wavevectors": 2, "frequency_cm-1": 26, "speed_km_per_s": 3.3, "lifetime_ps": 49, "percent_of_heat": 2.6}, {"branch": 2, "at": "q = (1/5, 1/7, 0)", "equivalent_wavevectors": 4, "frequency_cm-1": 37, "speed_km_per_s": 4.0, "lifetime_ps": 17, "percent_of_heat": 2.3}, {"branch": 3, "at": "q = (0, 1/7, 1/9)", "equivalent_wavevectors": 4, "frequency_cm-1": 74, "speed_km_per_s": 6.9, "lifetime_ps": 5.6, "percent_of_heat": 2.2}, {"branch": 2, "at": "q = (0, 1/7, 1/9)", "equivalent_wavevectors": 4, "frequency_cm-1": 41, "speed_km_per_s": 3.8, "lifetime_ps": 17, "percent_of_heat": 2.1}], "heat_capacity_weighted_anharmonic_linewidth_percent_of_frequency": 4.6, "cubic_forces_at_classical_thermal_displacements_percent_of_harmonic": 21, "four_phonon_percent_of_heat_carrying_phonons_scattering": 8, "tunnelling_percent_of_conductivity": 18}, "structure": {"cell": {"a": 11.301, "b": 6.514, "c": 5.422, "beta": 111.2}, "sites": [["Ca", "4i", 0.2799, 0, 0.849], ["Zr", "2a", 0, 0, 0], ["Zr", "4h", 0, 0.2639, 0.5], ["O", "4i", 0.1017, 0, 0.4138], ["O", "4i", 0.3968, 0, 0.5687], ["O", "8j", 0.1109, 0.2185, 0.8974]], "relaxed_in": "r²SCAN", "starting_structure": "a calculated one from the Open Quantum Materials Database"}, "ground_state": {"method": "r²SCAN", "program": "dft", "energy_above_hull_meV_per_atom": 59, "magnetic_order": "none"}, "notes_on_the_results": {"notes": ["The direction of the lowest principal value lies 2° from the normal to b and c.", "The conductivity would be 8% higher without four-phonon scattering, and unchanged in the relaxation-time approximation.", "Our own correction for the longest sound waves, which phono3py's mesh samples poorly, gives 13% of the conductivity.", "Tunnelling isn't calculated again for the mean values without four-phonon scattering, with one isotope of each element and in grains, but is held at 0.57 W/(m K).", "By the fitted force constants, the lowest optical mode at Γ is 110 cm⁻¹, with 81% of its kinetic energy on Zr (81% on Zr2) and 14% on Ca; and the lowest mode of the waves that double the cell, at the zone-boundary point q = (1, 0, 0), is 61 cm⁻¹, moving the atoms mostly along c, with 71% of its kinetic energy on Zr (48% on Zr2 and 23% on Zr1) and 24% on O (10% on O3).", "At 600 K its phonons are strongly damped. Heat then also shifts their frequencies, which is left out, and can change the value by a third or more.", "A separate calculation of its harmonic spectrum, by frozen waves, found no imaginary mode at its own wavevectors.", "The remaining notes are on the crystal's structure and ground state.", "Learned potentials relaxed some other structures of this formula and put them higher, and DFT didn't calculate them, so one may still be lower."]}, "run_times": {"this_property": ["Drawing of randomly displaced supercells: 1 s on 4 vCPUs (AMD EPYC).", "r²SCAN single point, 70 runs: from 11 s (39 atoms, 4 k-points) to 26 s (65 atoms, 4 k-points) on 4 vCPUs (AMD EPYC), summing to 21 min.", "r²SCAN single point, 42 runs: from 8 s (52 atoms, 2×2×2 k-mesh) to 21 s (65 atoms, 12 k-points) on 16 vCPUs, summing to 8.8 min.", "r²SCAN DFPT permittivity and Born charges with their ground state (13 atoms, 60 k-points, further k-points of its own for the field's response): 19 s on 4 vCPUs (AMD EPYC 9R45).", "phono3py and FourPhonon, phonon Boltzmann transport with three-phonon scattering and randomly sampled four-phonon processes, after a fit of force constants to given forces (13 atoms, 630 three-phonon q-points): 6.9 min on 16 vCPUs (Intel Xeon).", "Together these used 5.6 vCPU-hours."]}}